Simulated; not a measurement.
{"series": "Exchange of hydroxide, oxide or water for H₄SiO₄, to give Ti(IV) with n × silicate, at a net charge of +2", "what_changes": "the number of ligands, n", "about": "These values are gathered from the members' own records, and the series may have further members that aren't given here. A pair of members is compared in the methods that have both. The methods disagree on it if two put it in opposite orders, each by more than any stated margin, and it's otherwise too close to tell if one is within that margin. Signs are counted likewise. A percentage is null where the mean size is within the margin. Agreement between methods doesn't show that they're right.", "quantities": [{"quantity": "log₁₀ K of exchange, with 12 outer waters", "methods_and_checks": ["Single points in def2-TZVPD and SMD water, with any CCSD(T) in a local approximation (DLPNO) and near its basis limit, on B3LYP-D4's structures and vibrations of the lowest forms that a learned potential proposed, at 25 °C. Any CCSD(T) has ωB97M-V's outer waters. All methods share their arrangements, which scatter by about 6 kJ/mol a solute, so small differences between members may be chance. We found too few measured constants of this sort to check it. As a rough guide, this is the check of our binding constants. Against 553 binding constants that were measured, or follow from measured constants, ωB97M-V's values with 12 outer waters were 2.5 powers of ten off on average (50% of their mean size), with a mean error of +1.8.", {"for": ["n = 1"], "about": "The local approximation can err more for a metal's oxo ions than for other species. On seven such reactions it was within 0.04 eV of canonical CCSD(T) for four, and off by 1.0, 2.2 and 2.3 powers of ten for the rest, the last being for HMnO₄'s pKa with no outer waters, which it puts at −2.0 against the canonical −4.3 (about 50% off)."}], "members": [{"member": "n = 1", "note": "[TiO(H₂O)₅]²⁺ + H₄SiO₄ ⇌ [Ti(H₃SiO₄)(OH)(H₂O)₄]²⁺ + H₂O.", "ωB97M-V": 2.6, "PBE0-D3(BJ)": 2.7, "r²SCAN-D4": 3.4}, {"member": "n = 2", "note": "[Ti(H₃SiO₄)(OH)(H₂O)₄]²⁺ + H₄SiO₄ ⇌ [Ti(H₃SiO₄)₂(H₂O)₄]²⁺ + H₂O.", "ωB97M-V": -2.0, "PBE0-D3(BJ)": -2.2, "r²SCAN-D4": -3.3}]}, {"quantity": "log₁₀ K of exchange, with no outer waters", "methods_and_checks": ["Single points in def2-TZVPD and SMD water, with any CCSD(T) in a local approximation (DLPNO) and near its basis limit, on B3LYP-D4's structures and vibrations of the lowest forms that a learned potential proposed, at 25 °C. Each species' form was chosen by ωB97M-V, allowing for outer waters, and so needn't be its lowest without them, or in another method. We found too few measured constants of this sort to check it. As a rough guide, this is the check of our binding constants. Against 553 binding constants that were measured, or follow from measured constants, ωB97M-V's values with no outer waters were 9.3 powers of ten off on average (185% of their mean size), with a mean error of +9.3.", {"for": ["n = 1"], "about": "The local approximation can err more for a metal's oxo ions than for other species. On seven such reactions it was within 0.04 eV of canonical CCSD(T) for four, and off by 1.0, 2.2 and 2.3 powers of ten for the rest, the last being for HMnO₄'s pKa with no outer waters, which it puts at −2.0 against the canonical −4.3 (about 50% off)."}], "members": [{"member": "n = 1", "note": "[TiO(H₂O)₅]²⁺ + H₄SiO₄ ⇌ [Ti(H₃SiO₄)(OH)(H₂O)₄]²⁺ + H₂O.", "ωB97M-V": -0.6, "PBE0-D3(BJ)": 1.0, "r²SCAN-D4": 1.9, "LC-ωPBE-D3(BJ)": -1.0}, {"member": "n = 2", "note": "[Ti(H₃SiO₄)(OH)(H₂O)₄]²⁺ + H₄SiO₄ ⇌ [Ti(H₃SiO₄)₂(H₂O)₄]²⁺ + H₂O.", "ωB97M-V": -0.4, "PBE0-D3(BJ)": 0.4, "r²SCAN-D4": 0.0, "LC-ωPBE-D3(BJ)": 0.2}]}, {"quantity": "the product's shortest bond from the centre to that ligand, in Å", "methods_and_checks": ["B3LYP-D4 in C-PCM water, with no outer waters. Each species' form was chosen by ωB97M-V, allowing for outer waters, and so needn't be its lowest without them, or in another method."], "members": [{"member": "n = 1", "note": "In [Ti(H₃SiO₄)(OH)(H₂O)₄]²⁺.", "B3LYP-D4": 1.79}, {"member": "n = 2", "note": "In [Ti(H₃SiO₄)₂(H₂O)₄]²⁺.", "B3LYP-D4": 1.785}]}]}